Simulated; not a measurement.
{"formula": "ScGa7", "space_group": "Fm-3m", "property": "Bader charges", "method": {"name": "r²SCAN, with Bader's analysis of the density", "program": "our DFT code", "known_error": "In our tests on over 100 crystals, our DFT code's and VASP's mean charges of an element differed by 0.01 e in the median, and by about 0.3 e at most, in perchlorates, where our DFT code's match a calculation with all the electrons."}, "notes": ["Sites are numbered by element in the order of the structure's list, and are given only where an element's atoms differ by 0.05 e or more.", "A Bader charge is not an oxidation state: in a salt it's usually smaller, and in an alloy it also counts how the atoms share the space.", "Our own script averages the atoms' charges, and gives any maximum of the density on a bond between two like atoms of a non-metal or metalloid to those atoms.", "Electrons between the atoms, as in an electride, count as an atom's unless the density has a maximum there."], "values": {"mean_charges_e": {"Sc": 1.42, "Ga": -0.2}, "charges_of_unlike_sites_e": {"Ga1": 0.01, "Ga2": -0.24}, "mean_basin_volumes_Å3": {"Sc": 11.6, "Ga": 18.4}}, "structure": {"cell": {"a": 8.252}, "sites": [["Sc", "4a", 0, 0, 0], ["Ga", "4b", 0.5, 0.5, 0.5], ["Ga", "24d", 0, 0.25, 0.25]], "relaxed_in": "r²SCAN", "starting_structure": "a calculated one from the Alexandria database"}, "ground_state": {"method": "r²SCAN", "program": "our DFT code", "energy_above_hull_meV_per_atom": 120, "magnetic_order": "none"}, "run_times": {"this_property": ["Our DFT code, r²SCAN single point with Bader charges (8 atoms, 9×9×9 k-mesh): 8 s on 4 vCPUs (AMD EPYC)."]}}